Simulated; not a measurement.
{"material": "amorphous SiO₂/largely crystalline HfO₂ with an oxide layer of 50% Ca and 50% Ga", "family": "dipole layers between amorphous silica and largely crystalline hafnia", "design": {"dopant": "Ca", "codopant": "Ga", "share": 50}, "added_cations_1e14_per_cm2": {"Ca": 3.63, "Ga": 3.63}, "method": "Learned potentials made this structure. NEP89 quenched the two films, and PET-MAD relaxed them, and then, with every mass set to 25 u, melted the middle of the stack at 5000 K, held it at 3200 K for 4.5 ps, cooled it to 1400 K in 9 ps and then to 100 K, and relaxed it. r²SCAN at 500 eV (PAW, Γ point, dipole correction) then relaxed it for up to 12 steps, towards 0.12 eV/Å. Atoms tagged 0 stayed where the potentials put them, and those tagged 2 moved as one body. The undoped stacks' and crystalline oxides' values were calculated beforehand in the DFT code, with the same PAW files. A threshold shift is the vacuum step of a blank, which is the same stack with a layer of HfO₂, less this stack's.", "check_against_measurements": "This method missed its check: for six elements, differences between mean shifts were 0.32 V off, where 0.25 was allowed and predicting no change gives 0.44. That supports a large change's direction, and not its size. The other quantities are unchecked. No measured shift was compared for Ca. No measured shift was compared for Ga.", "limits": "There is no silicon channel, gate metal or fixed charge, and the layer was put at the interface by hand. The potentials have no explicit long-range electrostatics. PET-MAD's energies favour large dipoles more than r²SCAN's do, so it probably exaggerates differences between layers. The slab's free faces can set its gap. The melt's height is fixed by an assumed volume for each oxide, which the added thickness mostly repeats.", "note": "This is one small glass. Its step scatters from glass to glass by 0.6 to 1.2 V, depending on the layer, so only the mean of many is a prediction. A state's shares are as the DFT code divides it among the atoms, and another division would give other shares.", "zero_of_the_shifts": "The blank only adds HfO₂ to HfO₂, which should shift nothing, yet its vacuum step lies 0.26 ± 0.05 V from that of the stack with no layer, for an unknown cause. So the zero of these shifts is unsure by about that much, and those from the blank were mostly more negative than the measured ones.", "threshold_shift_of_all_cells_V": {"mean": -0.454, "standard_error": 0.081, "cells": 127, "mean_from_the_stack_with_no_layer": -0.193}, "r2SCAN": {"vacuum_step_hafnia_less_silica_eV": -0.975, "slab_gap_eV": 4.056, "highest_filled_state_shares": {"Si": 0.04, "O": 0.94, "Hf": 0.01, "Ca": 0.01, "Ga": 0.0}, "lowest_empty_state_shares": {"Si": 0.0, "O": 0.49, "Hf": 0.48, "Ca": 0.0, "Ga": 0.02}, "threshold_shift_V": -0.565, "largest_force_left_eV_per_angstrom": 0.102, "dopants": {"Ca": {"effective_coordination_number": 5.12, "oxygen_bond_angstrom": 2.386, "share_of_its_oxygens_on_Si": 0.48, "share_of_its_oxygens_on_Hf": 0.62}, "Ga": {"effective_coordination_number": 4.58, "oxygen_bond_angstrom": 1.919, "share_of_its_oxygens_on_Si": 0.16, "share_of_its_oxygens_on_Hf": 0.95}}, "Si_O_Si_bridges": 41, "oxygens_on_one_Si": 14, "O_O_bonds": 0}, "structure_from_the_learned_potentials": {"cell_angstrom": [10.5, 10.5, 29.0], "elements": "Si O Si O O O O Si Si Si O Si Si O O O O O Si O O O Si Si O O Si O O Si Si O Si O O O O O Si O O Si O O O O O Si Si O O O O Si Si O O O O O O Si Si O O O O Si O Si O O O Hf Hf O Hf Hf O Hf Hf O O O O O O O O O Hf Hf Hf O O O O O O O Hf Hf Hf Hf O O O O Hf O O O Hf O O Hf O O O O O Hf O O O O O Hf O O O O Hf O Hf Hf Hf Hf O O O O O Hf O O O Ca Ca O Ca O O Ga Ga O Ga Ga O O O Ca", "tags": "111110010000110110011101010101100001001110000101001011000001110010111011222111211211211111222111121211121212111112122212112122121112111112111221111111111111111111", "positions_angstrom": [[6.285, 7.063, 9.61], [1.308, 10.488, 14.559], [8.743, 6.24, 14.686], [6.006, 2.111, 13.349], [5.665, 0.722, 9.399], [4.228, 0.771, 6.136], [3.615, 0.023, 8.491], [9.87, 6.086, 10.1], [8.544, 1.323, 6.252], [1.654, 8.799, 6.756], [7.317, 7.693, 6.233], [6.32, 3.353, 6.288], [7.929, 7.209, 11.936], [6.846, 2.767, 10.446], [10.498, 6.438, 8.677], [6.701, 6.533, 11.083], [8.651, 1.017, 13.543], [3.289, 8.769, 6.587], [4.272, 9.977, 7.106], [6.452, 8.673, 9.722], [2.298, 9.036, 12.52], [8.945, 4.732, 9.986], [1.027, 1.058, 5.968], [5.774, 2.352, 9.331], [3.034, 5.487, 8.153], [2.052, 4.826, 14.009], [7.544, 6.204, 6.876], [9.137, 7.344, 10.802], [8.376, 9.32, 8.116], [3.249, 3.804, 13.625], [9.706, 4.006, 11.247], [3.107, 3.1, 7.262], [0.102, 6.146, 7.098], [7.594, 2.522, 5.704], [7.888, 10.376, 5.836], [1.914, 0.939, 10.15], [9.104, 5.886, 6.569], [1.35, 9.315, 8.298], [3.115, 3.725, 10.472], [10.019, 0.2, 9.755], [0.286, 5.308, 11.319], [2.081, 4.222, 7.798], [1.308, 1.248, 7.573], [0.946, 4.78, 6.79], [2.177, 1.953, 5.189], [2.956, 3.176, 12.022], [8.712, 1.345, 7.896], [6.196, 10.081, 10.409], [7.343, 9.203, 6.836], [6.665, 4.953, 6.296], [8.778, 7.787, 15.185], [1.139, 9.95, 5.709], [5.361, 10.046, 11.774], [3.29, 6.366, 9.501], [8.544, 0.18, 9.02], [5.803, 9.532, 7.228], [6.145, 2.661, 7.767], [0.892, 7.412, 6.448], [7.179, 6.339, 8.455], [8.442, 6.219, 13.09], [1.843, 3.696, 9.389], [1.022, 9.737, 13.15], [2.012, 0.276, 8.684], [4.918, 3.121, 5.451], [2.219, 7.331, 10.098], [10.025, 1.533, 5.607], [4.313, 2.891, 9.787], [0.39, 1.084, 10.768], [3.511, 5.268, 10.751], [3.613, 2.255, 5.962], [4.761, 6.94, 9.205], [7.741, 0.227, 10.498], [1.961, 9.627, 21.962], [8.967, 7.956, 23.092], [0.228, 5.519, 21.484], [0.188, 6.459, 19.626], [8.942, 2.538, 20.887], [8.585, 9.602, 14.171], [8.976, 4.53, 21.989], [1.509, 5.792, 15.919], [5.483, 7.649, 19.039], [7.218, 6.711, 23.22], [4.022, 1.446, 16.717], [7.17, 8.793, 19.392], [5.465, 1.564, 22.666], [9.951, 9.198, 18.622], [8.809, 6.988, 17.574], [5.72, 4.356, 17.091], [9.526, 1.575, 18.523], [5.326, 1.784, 18.986], [3.708, 0.228, 22.499], [7.209, 0.228, 22.511], [5.464, 7.964, 23.086], [2.061, 9.421, 19.384], [3.596, 1.049, 20.658], [4.694, 9.4, 18.493], [3.753, 3.643, 20.469], [3.719, 9.15, 23.802], [3.648, 6.611, 19.437], [8.968, 1.56, 22.682], [0.274, 3.332, 18.092], [5.186, 5.993, 15.35], [3.436, 0.397, 18.657], [3.728, 5.523, 21.482], [1.49, 4.807, 17.58], [1.966, 1.564, 22.664], [7.244, 3.597, 20.414], [1.956, 7.057, 21.285], [5.372, 1.115, 14.932], [1.865, 2.1, 18.934], [4.182, 10.27, 14.152], [1.775, 0.182, 17.372], [2.023, 2.637, 20.9], [5.478, 4.536, 21.979], [8.924, 4.009, 17.623], [0.206, 0.226, 22.509], [5.458, 7.056, 21.28], [3.717, 6.709, 23.223], [8.741, 3.65, 12.476], [0.213, 9.146, 23.811], [3.382, 6.366, 15.935], [7.493, 5.39, 17.513], [7.207, 9.149, 23.811], [1.029, 7.555, 16.992], [1.977, 4.534, 21.981], [0.218, 6.705, 23.229], [7.349, 1.122, 20.687], [7.232, 5.52, 21.482], [6.621, 10.026, 14.672], [7.491, 8.613, 12.604], [5.911, 6.905, 17.262], [5.466, 9.629, 21.95], [2.069, 1.286, 15.751], [5.303, 7.366, 13.989], [7.568, 2.091, 12.224], [8.833, 7.728, 19.4], [5.503, 2.628, 20.886], [1.963, 7.959, 23.091], [10.318, 2.574, 10.811], [9.262, 10.09, 16.06], [0.214, 1.008, 20.68], [8.97, 7.053, 21.284], [8.961, 9.623, 21.965], [1.845, 7.487, 19.064], [4.633, 4.53, 14.03], [10.162, 5.625, 15.078], [3.267, 2.321, 14.354], [7.316, 0.347, 18.498], [8.934, 1.882, 15.872], [7.229, 6.122, 19.495], [2.014, 6.79, 12.205], [0.609, 2.51, 16.23], [10.232, 8.816, 13.233], [5.426, 2.636, 17.394], [5.517, 9.056, 13.47], [0.185, 3.637, 20.276], [0.452, 0.279, 18.854], [9.852, 8.42, 16.722], [0.68, 0.595, 12.251], [7.464, 5.526, 15.429], [6.714, 1.618, 16.486], [3.363, 0.659, 12.24]]}, "structure_after_r2SCAN": {"cell_angstrom": [10.5, 10.5, 29.0], "elements": "Si O Si O O O O Si Si Si O Si Si O O O O O Si O O O Si Si O O Si O O Si Si O Si O O O O O Si O O Si O O O O O Si Si O O O O Si Si O O O O O O Si Si O O O O Si O Si O O O Hf Hf O Hf Hf O Hf Hf O O O O O O O O O Hf Hf Hf O O O O O O O Hf Hf Hf Hf O O O O Hf O O O Hf O O Hf O O O O O Hf O O O O O Hf O O O O Hf O Hf Hf Hf Hf O O O O O Hf O O O Ca Ca O Ca O O Ga Ga O Ga Ga O O O Ca", "tags": "111110010000110110011101010101100001001110000101001011000001110010111011222111211211211111222111121211121212111112122212112122121112111112111221111111111111111111", "positions_angstrom": [[6.236, 7.053, 9.563], [1.03, 10.239, 14.529], [8.548, 6.091, 14.574], [5.873, 1.995, 13.286], [5.7, 0.702, 9.333], [4.228, 0.771, 6.136], [3.615, 0.023, 8.491], [9.792, 6.074, 10.069], [8.544, 1.323, 6.252], [1.654, 8.799, 6.756], [7.317, 7.693, 6.233], [6.32, 3.353, 6.288], [7.787, 7.125, 11.861], [6.816, 2.754, 10.431], [10.498, 6.438, 8.677], [6.558, 6.45, 11.022], [8.501, 0.946, 13.554], [3.289, 8.769, 6.587], [4.272, 9.977, 7.106], [6.46, 8.649, 9.693], [2.084, 8.967, 12.421], [8.889, 4.703, 9.944], [1.027, 1.058, 5.968], [5.758, 2.331, 9.313], [3.034, 5.487, 8.153], [1.828, 4.613, 13.961], [7.544, 6.204, 6.876], [8.984, 7.306, 10.727], [8.376, 9.32, 8.116], [3.049, 3.634, 13.568], [9.64, 3.988, 11.221], [3.107, 3.1, 7.262], [0.102, 6.146, 7.098], [7.594, 2.522, 5.704], [7.888, 10.376, 5.836], [1.88, 0.941, 10.14], [9.104, 5.886, 6.569], [1.35, 9.315, 8.298], [3.097, 3.693, 10.432], [10.004, 0.182, 9.757], [0.197, 5.314, 11.304], [2.081, 4.222, 7.798], [1.308, 1.248, 7.573], [0.946, 4.78, 6.79], [2.177, 1.953, 5.189], [2.85, 3.113, 11.946], [8.712, 1.345, 7.896], [6.17, 10.055, 10.367], [7.343, 9.203, 6.836], [6.665, 4.953, 6.296], [8.668, 7.648, 15.033], [1.139, 9.95, 5.709], [5.253, 9.991, 11.674], [3.292, 6.358, 9.494], [8.544, 0.18, 9.02], [5.803, 9.532, 7.228], [6.145, 2.661, 7.767], [0.892, 7.412, 6.448], [7.179, 6.339, 8.455], [8.298, 6.097, 12.974], [1.824, 3.689, 9.365], [0.802, 9.669, 13.034], [2.012, 0.276, 8.684], [4.918, 3.121, 5.451], [2.234, 7.318, 10.114], [10.025, 1.533, 5.607], [4.286, 2.837, 9.764], [0.354, 1.103, 10.75], [3.527, 5.23, 10.715], [3.613, 2.255, 5.962], [4.723, 6.976, 9.119], [7.719, 0.21, 10.51], [1.684, 9.328, 21.816], [8.69, 7.656, 22.946], [-0.049, 5.22, 21.338], [-0.096, 6.2, 19.481], [8.668, 2.231, 20.72], [8.394, 9.509, 14.106], [8.7, 4.23, 21.843], [1.266, 5.595, 15.825], [5.2, 7.362, 18.923], [6.941, 6.411, 23.074], [3.768, 1.209, 16.601], [6.858, 8.518, 19.273], [5.189, 1.264, 22.52], [9.579, 9.022, 18.527], [8.512, 6.795, 17.428], [5.494, 4.111, 16.978], [9.249, 1.402, 18.456], [5.052, 1.479, 18.866], [3.432, -0.071, 22.353], [6.933, -0.072, 22.365], [5.188, 7.665, 22.94], [1.732, 9.138, 19.243], [3.306, 0.744, 20.515], [4.341, 9.062, 18.371], [3.483, 3.34, 20.336], [3.443, 8.851, 23.656], [3.384, 6.288, 19.312], [8.691, 1.26, 22.536], [0.047, 3.144, 17.989], [4.923, 5.91, 15.218], [3.155, 0.106, 18.524], [3.451, 5.223, 21.336], [1.282, 4.622, 17.498], [1.69, 1.264, 22.518], [6.968, 3.304, 20.258], [1.68, 6.757, 21.139], [5.167, 0.97, 14.832], [1.588, 1.852, 18.802], [3.997, 10.12, 14.034], [1.492, -0.05, 17.243], [1.75, 2.345, 20.775], [5.201, 4.237, 21.833], [8.698, 3.793, 17.42], [-0.07, -0.074, 22.363], [5.181, 6.756, 21.134], [3.441, 6.409, 23.077], [8.694, 3.556, 12.442], [-0.064, 8.846, 23.665], [3.106, 6.282, 15.772], [7.243, 5.157, 17.352], [6.93, 8.849, 23.665], [0.749, 7.337, 16.911], [1.7, 4.234, 21.835], [-0.059, 6.405, 23.083], [7.083, 0.823, 20.541], [6.956, 5.221, 21.336], [6.421, 9.878, 14.581], [7.283, 8.491, 12.562], [5.639, 6.674, 17.118], [5.19, 9.329, 21.804], [1.828, 1.079, 15.65], [4.981, 7.23, 13.793], [7.474, 2.024, 12.205], [8.539, 7.476, 19.275], [5.235, 2.33, 20.755], [1.687, 7.66, 22.945], [10.304, 2.595, 10.74], [8.975, 9.938, 16.031], [-0.045, 0.736, 20.548], [8.694, 6.753, 21.138], [8.684, 9.324, 21.819], [1.589, 7.191, 18.948], [4.419, 4.365, 13.992], [9.929, 5.415, 14.986], [3.046, 2.128, 14.242], [7.153, 0.056, 18.339], [8.684, 1.775, 15.83], [6.97, 5.843, 19.341], [2.053, 6.725, 12.197], [0.393, 2.315, 16.143], [9.947, 8.842, 12.968], [5.166, 2.402, 17.321], [5.349, 8.926, 13.349], [-0.08, 3.379, 20.143], [0.176, 0.047, 18.719], [9.601, 8.244, 16.642], [0.622, 0.634, 12.246], [7.225, 5.423, 15.279], [6.47, 1.412, 16.404], [3.223, 0.549, 12.15]]}, "run_times": ["melt and quench of 2 cells with the learned potential PET-MAD, 64 runs (162 atoms): 1,924 to 5,153 s each on 4 vCPUs (AMD EPYC, Intel Xeon).", "r²SCAN relaxation, 127 runs (162 atoms): 104 to 951 s each on 16 vCPUs (AMD EPYC, Intel Xeon).", "HSE06 single point, 4 runs (162 atoms): 453 to 1,264 s each on 16 vCPUs (AMD EPYC, Intel Xeon)."]}